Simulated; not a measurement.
{"formula": "YAg5", "space_group": "C2/m", "property": "Bader charges", "method": {"name": "r²SCAN, with Bader's analysis of the density", "program": "our DFT code", "known_error": "In our tests on over 100 crystals, our DFT code's and VASP's mean charges of an element differed by 0.01 e in the median, and by about 0.3 e at most, in perchlorates, where our DFT code's match a calculation with all the electrons."}, "notes": ["Sites are numbered by element in the order of the structure's list, and are given only where an element's atoms differ by 0.05 e or more.", "A Bader charge is not an oxidation state: in a salt it's usually smaller, and in an alloy it also counts how the atoms share the space.", "Our own script averages the atoms' charges, and gives any maximum of the density on a bond between two like atoms of a non-metal or metalloid to those atoms.", "Electrons between the atoms, as in an electride, count as an atom's unless the density has a maximum there."], "caution": "The crystal's structure or ground state is in some doubt; see the notes after the results.", "values": {"mean_charges_e": {"Y": 1.72, "Ag": -0.34}, "charges_of_unlike_sites_e": {"Ag1": -0.23, "Ag2": -0.3, "Ag3": -0.45}, "mean_basin_volumes_Å3": {"Y": 15.1, "Ag": 20.1}}, "structure": {"cell": {"a": 9.451, "b": 4.137, "c": 6.2, "beta": 107.23}, "sites": [["Y", "2a", 0, 0, 0], ["Ag", "2c", 0, 0, 0.5], ["Ag", "4i", 0.3287, 0, 0.6536], ["Ag", "4i", 0.3349, 0, 0.1839]], "relaxed_in": "r²SCAN", "starting_structure": "a calculated one from the Alexandria database"}, "ground_state": {"method": "r²SCAN", "program": "our DFT code", "energy_above_hull_meV_per_atom": 84, "magnetic_order": "none"}, "notes_on_the_results": {"notes": ["The remaining notes are on the crystal's structure and ground state.", "Another structure of this formula, one from Alexandria in space group F-43m, lies 54 meV per atom below the crystal."]}, "run_times": {"this_property": ["Our DFT code, r²SCAN single point with Bader charges (6 atoms, 864 k-points): 59 s on 4 vCPUs (Intel Xeon)."]}}